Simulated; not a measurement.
{"formula": "SrPd2In2", "space_group": "I4/mmm", "property": "orbital make-up of the electronic states", "method": {"name": "r²SCAN, with Löwdin's projections of the states", "program": "our DFT code", "known_error": "In our tests on 61 crystals, our DFT code and VASP agreed within 0.05 eV on a centre and 1 point on a share nine times in ten, but another choice of orbitals often changes a share by 10 to 60% of itself, and typically moves a centre by 0.1 eV, or by 0.3 for an early metal's d and 0.7 for a metal's p."}, "notes": ["Our DFT code projects the states on free atoms' orbitals, made orthogonal by Löwdin's method, and our own script averages over energy, so counts and shares are approximate.", "A shell's centre is the mean energy of the middle 80% of its filled states, over all its element's atoms, and its marks are the means around their 10% and 90% points. Its count includes its share of the bonds, so a formally empty shell has one too.", "Energies are from the Fermi level, and states are counted down to −12 eV, or −17 for In 5s and In 5p. A shell may have gaps between its marks, so its centre is a mean and needn't be a level. Weight in a distant band can pull a mark far out, and the centre too.", "Densities of states are of both spins, and are converged to about 5%, except beside narrow peaks and in dips. Those at the Fermi level are averaged over about 0.1 eV, so beside a steep edge they take in its tail.", "The rest of the states lies in shells that aren't named, such as most elements' outer s, or in no orbital, as between the atoms. Most metals' empty p shells aren't projected on, so their neighbours' counts and shares take in part of that weight.", "The empty d shell of Sr is projected on for the shares, and not for the counts.", "The d shell of Sr is wide enough to take in part of the neighbours' states, so its weight at the Fermi level can be too high.", "These states are calculated without spin–orbit coupling, which would split In 5p."], "caution": "The crystal's structure or ground state is in some doubt; see the notes after the results.", "structure": {"cell": {"a": 4.692, "c": 21.404}, "sites": [["Sr", "4e", 0, 0, 0.1319], ["Pd", "4d", 0, 0.5, 0.25], ["Pd", "4e", 0, 0, 0.4332], ["In", "4c", 0, 0.5, 0], ["In", "4e", 0, 0, 0.3097]], "relaxed_in": "r²SCAN", "starting_structure": "a calculated one from the Alexandria database"}, "values": {"filled_shells": {"Pd 4d": {"electrons_per_atom": 9.4, "centre_eV": -3.05, "lower_mark_eV": -4.2, "upper_mark_eV": -2.1}, "In 5s": {"electrons_per_atom": 1.3, "centre_eV": -5.7, "lower_mark_eV": -7.5, "upper_mark_eV": -1.6}, "In 5p": {"electrons_per_atom": 2.2, "centre_eV": -2.41, "lower_mark_eV": -5.3, "upper_mark_eV": -0.3}}, "states_at_the_fermi_level_per_eV_per_atom": 0.41, "mean_states_per_eV_per_atom_in_ranges_from_the_fermi_level": {"−1.5 to 0 eV": 0.43, "−0.3 to 0 eV": 0.46, "0 to 0.3 eV": 0.44, "0 to 1.5 eV": 0.47}, "shares_at_the_fermi_level_percent": {"In 5p": 51, "Pd 4d": 18, "Sr 4d": 18, "In 5s": 5, "the rest": 8}, "states_at_the_fermi_level_per_eV_per_atom_of_its_element": {"Sr 4d": 0.36, "Pd 4d": 0.19, "In 5s": 0.052, "In 5p": 0.53}}, "ground_state": {"method": "r²SCAN", "program": "our DFT code", "energy_above_hull_meV_per_atom": 37, "magnetic_order": "none"}, "notes_on_the_results": {"notes": ["Within 1.5 eV of the Fermi level the density of states, per eV and atom and averaged over about 0.1 eV, is highest (0.57) at +0.40 eV. Within 1.5 eV of the Fermi level it is lowest (0.30) at −1.15 eV.", "The remaining notes are on the crystal's structure and ground state.", "Another structure of this formula, one from Alexandria in space group P4/nmm, lies 13 meV per atom below the crystal."]}, "run_times": {"this_property": ["Our DFT code, r²SCAN single point with density of states, 2 runs (10 atoms, 8×8×8 k-mesh, 14×14×14 k-mesh for the density of states): 52 to 54 s each on 16 vCPUs (Intel Xeon).", "Of these, the runs added for the analysis of the shells (methods run: r²SCAN) used 14 vCPU-minutes.", "Of these, the runs added for the analysis of the Fermi level (methods run: r²SCAN) used 14 vCPU-minutes.", "A calculation may also rest on runs that weren't added for it."]}}